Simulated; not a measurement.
{"formula": "Hf3Ni", "space_group": "Pm-3n", "property": "Bader charges", "method": {"name": "r²SCAN, with Bader's analysis of the density", "program": "our DFT code", "known_error": "In our tests on over 100 crystals, our DFT code's and VASP's mean charges of an element differed by 0.01 e in the median, and by about 0.3 e at most, in perchlorates, where our DFT code's match a calculation with all the electrons."}, "notes": ["A Bader charge is not an oxidation state: in a salt it's usually smaller, and in an alloy it also counts how the atoms share the space.", "Our own script averages the atoms' charges, and gives any maximum of the density on a bond between two like atoms of a non-metal or metalloid to those atoms.", "Electrons between the atoms, as in an electride, count as an atom's unless the density has a maximum there.", "The values leave out spin–orbit coupling."], "values": {"mean_charges_e": {"Hf": 0.57, "Ni": -1.7}, "mean_basin_volumes_Å3": {"Hf": 18.0, "Ni": 21.1}}, "structure": {"cell": {"a": 5.315}, "sites": [["Hf", "6c", 0.25, 0, 0.5], ["Ni", "2a", 0, 0, 0]], "relaxed_in": "r²SCAN", "starting_structure": "a guess, made by putting other elements into a known structure and scaling its cell"}, "ground_state": {"method": "r²SCAN", "program": "our DFT code", "energy_above_hull_meV_per_atom": 249, "magnetic_order": "none"}, "notes_on_the_results": {"notes": ["The remaining notes are on the crystal's structure and ground state.", "Another structure of this formula, one from Alexandria in space group Cmcm, lies 233 meV per atom below the crystal."]}, "run_times": {"this_property": ["Our DFT code, r²SCAN single point with Bader charges (8 atoms, 686 k-points): 39 s on 4 vCPUs (Intel Xeon)."]}}